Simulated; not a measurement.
{"formula": "MnSn", "space_group": "P6_3/mmc", "property": "magnetic ground state among collinear orders", "method": {"name": "r²SCAN", "program": "dft", "known_error": "On metals of V to Ni other than oxides and halides in our tests, it told rightly whether a magnet has a net moment or is an antiferromagnet in 82 of 96, made strong magnets' net moments 14% too large on average, and gave moments to 13 of 22 that have no magnetic order. Its competing phases and elements may have used any of our builds. Put on one zero, their energies agreed within 0.13 meV per atom in nine of ten, but about one magnetic run in fifty ended in another state."}, "notes": ["The moments are spins alone, and a site's is that within a sphere whose radius is about 0.4 of its atom's shortest bond.", "The values with spin–orbit coupling rest on a further run, with no atom moved and the spins started along c. All the others leave it out.", "Moments that are too large can reverse the polarisation's sign, as they do in iron.", "r²SCAN puts grey tin, the reference for Sn, about 0.1 eV per atom too far below white tin, the metal (against the real difference in Mehl et al., arXiv:2010.07168). So a metal's formation energy can be about 0.1 eV too high for each Sn atom, as our fit to measured intermetallics also finds, with a wide scatter. That changes its energy above the hull only where elemental Sn is a competing phase.", "In our tests r²SCAN made most magnetic metals' net moments too large, a few by over half. A weak moment can be several times too large, and even a large one may not be real.", "r²SCAN's large moments on Mn made several metals' volumes over 5% too large in our tests."], "caution": "Some of these results are doubtful; see the notes after them.", "values": {"magnetic_order": "ferromagnetic", "kind_of_order_is_decided_in_this_method": false, "net_moment_μB_per_formula_unit": 3.26, "magnetisation_T": 0.91, "site_moments_μB": {"Mn": 3.61, "Sn": -0.22}, "spin_polarisation_at_fermi_level_percent": -4, "with_spin_orbit": {"sizes_of_spin_moments_μB": {"Mn": 3.61, "Sn": 0.22}, "net_spin_moment_μB_per_formula_unit": 3.26}, "without_it_on_the_same_k_points": {"sizes_of_spin_moments_μB": {"Mn": 3.61, "Sn": 0.22}, "net_spin_moment_μB_per_formula_unit": 3.26}, "list_of_orders": [{"order": "parallel spins", "energy_meV_per_magnetic_atom": 0}, {"order": "spins opposed in none of the Mn–Mn pairs at 2.96 Å and 1/3 at 4.02 Å", "energy_meV_per_magnetic_atom": 17.3}, {"order": "spins opposed in half of the Mn–Mn pairs at 2.96 Å and none at 4.02 Å", "energy_meV_per_magnetic_atom": 47}, {"order": "spins opposed in half of the Mn–Mn pairs at 2.96 Å and 1/3 at 4.02 Å", "energy_meV_per_magnetic_atom": 66}, {"order": "spins opposed in all of the Mn–Mn pairs at 2.96 Å and none at 4.02 Å", "energy_meV_per_magnetic_atom": 81}]}, "structure": {"cell": {"a": 4.027, "c": 5.919}, "sites": [["Mn", "2a", 0, 0, 0], ["Sn", "2c", "1/3", "2/3", 0.25]], "relaxed_in": "r²SCAN", "starting_structure": "a calculated one from the Open Quantum Materials Database"}, "ground_state": {"method": "r²SCAN", "program": "dft", "energy_above_hull_meV_per_atom": 65}, "notes_on_the_results": {"notes": ["By their coarse meshes of k-points, the list's energies can be several meV off.", "The polarisation is averaged over about 0.1 eV, and is negative since it favours the minority spin.", "The crystal's relaxation began in space group Pnma with 8 atoms in the primitive cell, and ended within 0.03 Å of the higher symmetry of space group P6_3/mmc.", "Another structure of this formula, one built by analogy with a form of FeSn, in space group P6/mmm, lies 55 meV per atom below the crystal.", "The magnetic order is undecided, since the lowest states are too close to rank with confidence. One of them has opposed spins and no net moment, and the values are for another.", "This is the lowest state found from 15 collinear starts. The list's distances and energies, per Mn, are from rougher runs with fewer k-points, on the structure relaxed from parallel spins. With the two compared states relaxed and with the full k-points, the best other state (spins opposed in all of the pairs at 2.96 Å and none at 4.02 Å) lies 0.5 meV per Mn higher. That state (spins opposed in all of the pairs at 2.96 Å and none at 4.02 Å) ends in a cell of another shape, which differs from this one by a strain of up to 8%, so the difference isn't a coupling of the spins alone. The list leaves out further states, from +76 up.", "A start with parallel spins that is relaxed from the best other state's structure reaches no clearly lower form."]}}